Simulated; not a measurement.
{"formula": "Nb4Rh3Ir", "space_group": "Pmmm", "property": "relaxed structure and formation energy", "method": {"name": "r²SCAN", "program": "dft", "known_error": "On alloys and other crystals with few anions or none in our tests, it missed measured formation enthalpies by 0.05 eV per atom and volumes by 1.5% on average. Its competing phases and elements may have used any of our builds. Put on one zero, their energies agreed within 0.13 meV per atom in nine of ten, but about one magnetic run in fifty ended in another state."}, "notes": ["A learned potential took the relaxation's first steps, and DFT finished it. No distortion of lower symmetry was looked for, except any that an order of spins or orbitals brings, so the crystal may be unstable against one.", "The values with spin–orbit coupling rest on a further run, with no atom moved. All the others leave it out.", "The hull is built from a list of measured and predicted phases of these elements, in the same method. Most of those were relaxed by a learned potential and then loosely by DFT, which in a few left the potential's cell as it was.", "In our tests the cohesive energies of 22 transition metals missed by 0.4 eV per atom on average, and a compound carries its elements' errors in proportion.", "The states at the Fermi level are averaged over about 0.1 eV.", "A label such as Nb1 counts that element's sites, in the structure's order.", "The formation energy is relative to bcc Nb, fcc Rh and fcc Ir.", "Our list of phases has no other structure of this formula, so none was compared."], "structure": {"cell": {"a": 2.852, "b": 3.856, "c": 11.41}, "sites": [["Nb", "2q", 0, 0, 0.1256], ["Nb", "2q", 0, 0, 0.3763], ["Rh", "1f", 0.5, 0.5, 0], ["Rh", "2t", 0.5, 0.5, 0.2489], ["Ir", "1h", 0.5, 0.5, 0.5]], "relaxed_in": "r²SCAN", "before_relaxation": {"source": "a calculated one from the Alexandria database", "space_group": "Pmmm", "cell": {"a": 2.876, "b": 3.884, "c": 11.509}, "sites": [["Nb", "2q", 0, 0, 0.1257], ["Nb", "2q", 0, 0, 0.3765], ["Rh", "1f", 0.5, 0.5, 0], ["Rh", "2t", 0.5, 0.5, 0.2492], ["Ir", "1h", 0.5, 0.5, 0.5]]}}, "values": {"formation_energy_eV_per_atom": -0.489, "energy_above_hull_meV_per_atom": 45, "cohesive_energy_eV_per_atom": 6.64, "band_gap_eV": 0.0, "states_at_fermi_level_per_eV_per_atom": 0.79, "unenhanced_sommerfeld_coefficient_mJ_per_K2_per_mol_of_atoms": 1.86, "density_g_per_cm3": 11.55, "volume_Å3_per_atom": 15.69, "magnetic_order": "none", "formation_energy_with_spin_orbit_eV_per_atom": -0.488, "band_gap_with_spin_orbit_eV": 0.0, "states_at_fermi_level_with_spin_orbit_per_eV_per_atom": 0.79, "dimensions_of_bonding": 3, "is_polar": false, "nearest_neighbours_Å": {"Nb–Ir": 2.78, "Nb–Rh": 2.78}, "neighbours": {"Nb1": "8 Rh (4 at 2.78 and 4 at 2.79 Å) and 4 Nb (2 at 2.85, 1 at 2.86 and 1 at 2.87 Å) [cuboctahedron]", "Nb2": "4 Ir at 2.78 Å, 4 Rh at 2.80 Å and 4 Nb (1 at 2.82, 2 at 2.85 and 1 at 2.86 Å) [cuboctahedron]", "Rh1": "8 Nb at 2.79 Å and 4 Rh (2 at 2.84 and 2 at 2.85 Å) [cuboctahedron]", "Rh2": "8 Nb (4 at 2.78 and 4 at 2.80 Å), 3 Rh (1 at 2.84 and 2 at 2.85 Å) and 1 Ir at 2.87 Å [cuboctahedron]", "Ir": "8 Nb at 2.78 Å, 2 Ir at 2.85 Å and 2 Rh at 2.87 Å [cuboctahedron]"}, "lowest_mixture_of_other_formulas": [{"formula": "Nb3Ir", "space_group": "Pm-3n", "share_of_atoms": 0.5, "formation_energy_eV_per_atom": -0.487, "structure_is_from": "the Materials Project"}, {"formula": "NbRh3", "space_group": "P6_3/mmc", "share_of_atoms": 0.5, "formation_energy_eV_per_atom": -0.582, "structure_is_from": "the Materials Project"}], "energy_above_that_mixture_meV_per_atom": 45}, "notes_on_the_results": {"notes": ["No lower state came from starting with parallel or opposed spins."]}, "run_times": {"relaxation_and_ground_state": ["The learned potential PET-MAD, first guess at the structure, which DFT may not use (8 atoms): 10 s on 4 vCPUs (Intel Xeon).", "r²SCAN single point, 11 runs (8 atoms): from 8 s (252 k-points, light settings) to 43 s (252 k-points, spin-polarised, light settings) on 4 vCPUs (Intel Xeon), summing to 4.3 min.", "r²SCAN single point, 2 runs (16 atoms, spin-polarised, light settings): 12 s (120 k-points) and 23 s (144 k-points) on 16 vCPUs (Intel Xeon).", "r²SCAN relaxation, 2 runs (8 atoms): 7 s (280 k-points, 6 steps) and 19 s (648 k-points, 5 steps) on 16 vCPUs.", "r²SCAN single point with band energies (8 atoms, 360 k-points, bands at 285 k-points): 11 s on 16 vCPUs (Intel Xeon).", "r²SCAN single point with density of states (8 atoms, 144 k-points, 1,152-point k-mesh for the density of states): 31 s on 4 vCPUs (Intel Xeon).", "r²SCAN+SOC single point with density of states (8 atoms, 144 k-points, 1,152-point k-mesh for the density of states): 33 s on 16 vCPUs (Intel Xeon).", "Together these used 48 vCPU-minutes."]}}